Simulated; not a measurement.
{"material": "amorphous Hf₅₆Ba₄₄ oxide", "family": "amorphous high-κ oxides", "design": {"base": "Hf", "second": "Ba", "second_percent": 44, "third": null, "third_percent": 0, "fourth": null, "fourth_percent": 0, "nitrogen": 0}, "nominal_atomic_percent": {"Ba": 17.19, "Hf": 21.88, "O": 60.94}, "method": "The learned potential PET-MAD-S 1.6 cooled 6 melts of about 100 atoms (starting temperature 4300 to 4500 K) at 96 to 99 K/ps, with its pressure corrected to DFT's, to 45% of their starting temperature, and then to 300 K in a few ps. r²SCAN+rVV10 then relaxed each glass's atoms and volume at 0 K. Springs kept the hot anions from pairing. So fast a quench leaves more disorder than a real glass has, and the composition may really crystallise or unmix. VASP then calculated the cells in r²SCAN+rVV10 at one k-point, without spin. A cell counts as relaxed if no force is over 0.15 eV/Å. A learned potential proposes how the ions follow a strain or a field, and directions in which it slides are pinned. That can leave one cell's modulus a fifth too high. The moduli are Voigt's averages, an upper bound. Neighbours are counted within 1.32 times the cation's usual distance to its three nearest anions, and their means are over the cations. The mean bond length averages each kind of bond's median. The formation energy is from the elements' crystals and molecules, whose runs had their own cutoff and k-meshes, with no correction. The electrons' responses are plain r²SCAN's. The spectrum is of independent electrons on a finer mesh, with the empty bands raised by HSE06's shift. Tauc's line is fitted where α is 30,000 to 200,000 per cm, and no gap is given where it ends well below the cells' lowest transitions. The index is at 633 nm, from ε∞ in a finite field, with that spectrum's dispersion.", "check_against_measurements": {"summary": "Against measurements on dense films and bulk glasses of oxides and oxynitrides, this method's mean error, and its root-mean-square error in a change, were: density 1% low and 5% (45 cases); Young's modulus 18% low and 21% (29 cases); index 1% high and 3% (34 cases); dielectric constant κ 3% low and 37% (76 cases); Tauc gap 13% low and 23% (31 cases, and 1 with no value). Over amorphous materials of all sorts, they were 1% high and 2% for 50 bond lengths, and 1% high and 13% for 53 coordination numbers. No formation energy or thermal conductivity was compared.", "properties": {"density": {"bar": "met", "least_change_taken_as_resolved": "12%"}, "Young's modulus": {"bar": "missed, with an error in a change of 21% (23% among films), against a bar of 11% and 64% for predicting no change", "least_change_taken_as_resolved": "26%"}, "refractive index": {"bar": "missed, with an error in a change of 4.1% among films, against a bar of 3.5% and 19% for predicting no change", "least_change_taken_as_resolved": "7%"}, "dielectric constant κ": {"bar": "missed, with an error in a change of 37% (45% among films), against a bar of 15% and 90% for predicting no change", "least_change_taken_as_resolved": "57%"}, "Tauc gap": {"bar": "missed, with an error in a change of 23%, against a bar of 9% and 39% for predicting no change", "least_change_taken_as_resolved": "26%"}, "mean bond length": {"bar": "missed, with an error in a change of 2.7% among films, against a bar of 2% and 22% for predicting no change", "least_change_taken_as_resolved": "4%"}, "mean coordination number": {"bar": "missed, with an error in a change of 13% (15% among films), against a bar of 10% and 69% for predicting no change", "least_change_taken_as_resolved": "17%"}}}, "density_g_per_cm3": {"mean": 7.246, "standard_error": 0.053, "cells": 6}, "youngs_modulus_gpa": {"mean": 75.972, "standard_error": 2.186, "cells": 6}, "refractive_index": {"mean": 1.929, "standard_error": 0.007, "cells": 4}, "static_dielectric_constant": {"mean": 15.174, "standard_error": 0.598, "cells": 4}, "tauc_gap_ev": {"mean": 5.212, "standard_error": 0.108, "cells": 4}, "mean_coordination": {"mean": 6.302, "standard_error": 0.066, "cells": 6}, "mean_bond_length_angstrom": {"mean": 2.411, "standard_error": 0.004, "cells": 6}, "formation_energy_ev_per_atom": {"mean": -3.532, "standard_error": 0.007, "cells": 6}, "reuss_lower_bound_on_youngs_modulus_gpa": 68.462, "neighbours": {"Ba": {"O": {"number": 7.146, "median_distance_angstrom": 2.758}}, "Hf": {"O": {"number": 5.644, "median_distance_angstrom": 2.068}}, "O": {"Ba": {"number": 2.005, "median_distance_angstrom": 2.758}, "Hf": {"number": 2.03, "median_distance_angstrom": 2.068}}}, "spectrum": {"note": "Near and below the gap it includes the defect states that so fast a quench leaves.", "photon_energy_ev": [4.2, 4.7, 5.2, 5.7, 6.2, 6.7, 7.2, 7.7, 8.2], "epsilon_2": [0.0, 0.009, 0.06, 0.243, 0.706, 1.79, 3.075, 4.029, 4.504]}, "notes_on_the_results": {"remarks": ["HSE06's highest filled and lowest empty levels at Γ, which may be a defect's, lie 4.81, 5.02, 4.52, 4.67 eV apart in the cells. It puts the six levels on each side of the gap 1.03 eV further apart, on average, than r²SCAN does.", "Tauc's line is fitted to the cells' mean r²SCAN spectrum of independent electrons, raised by that much, where α is 30,000 to 200,000 cm⁻¹. α first reaches 10,000 cm⁻¹ at 5.30 eV and 100,000 cm⁻¹ at 6.25 eV.", "The cells' own indices are 1.925, 1.948, 1.930, 1.913, and those cells' mean density is 7.217 g/cm³."]}, "run_times": ["melt and quench on the learned potential PET-MAD-S 1.6 (with VASP's single points, to correct its pressure), 6 runs (100 to 102 atoms): 8,774 to 12,911 s each on 4 vCPUs (AMD EPYC, Intel Xeon).", "r²SCAN+rVV10 relaxation in VASP, 6 runs (100 to 102 atoms): 360 to 2,028 s each on 16 vCPUs (AMD EPYC, Intel Xeon).", "r²SCAN response to a field in VASP, 4 runs (100 to 102 atoms): 1,138 to 2,937 s each on 16 vCPUs (AMD EPYC, Intel Xeon).", "r²SCAN+rVV10 force constants in VASP, 4 runs (100 to 102 atoms): 730 to 1,055 s each on 16 vCPUs (AMD EPYC, Intel Xeon).", "r²SCAN+rVV10 elastic constants in VASP, 6 runs (100 to 102 atoms): 1,299 to 3,896 s each on 16 vCPUs (AMD EPYC, Intel Xeon).", "HSE06 levels in VASP, 4 runs (100 to 102 atoms): 259 to 364 s each on 16 vCPUs (AMD EPYC, Intel Xeon).", "r²SCAN optical spectrum in VASP, 4 runs (100 to 102 atoms): 674 to 1,482 s each on 16 vCPUs (AMD EPYC, Intel Xeon)."]}